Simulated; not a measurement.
{"formula": "Sr4BiSbO", "space_group": "I4mm", "property": "piezoelectric response", "method": {"name": "r²SCAN+rVV10, from the Berry phases and stresses of strained cells, the Born charges and the vibrations at Γ, at 0 K, with the response to a field in r²SCAN", "program": "dft", "known_error": "In our tests of r²SCAN on three crystals like wurtzite, d₃₃ was 2 to 20% from the measured one, and a soft crystal's coefficients, or those whose electrons' and atoms' parts largely cancel, can be much further off."}, "notes": ["The coefficients are the independent ones of one domain, in Voigt's notation, with x along a and y in the plane of a and b. e is for a held strain, and d for a free crystal. Both change sign in the inverted crystal.", "The values leave out spin–orbit coupling.", "The remaining notes are on the crystal's structure and ground state.", "Without spin–orbit coupling, the gap in r²SCAN+rVV10 of a compound of Pb, Bi or Po can be far wider than the real one, as it is in PbTe and Bi₂Te₃.", "With spin–orbit coupling a gap in r²SCAN+rVV10 is usually too narrow, so it needn't be nearer the real one than the gap without."], "values": {"largest_longitudinal_e_C_per_m2": 1.18, "largest_longitudinal_d_pC_per_N": 24.1, "largest_shear_d_pC_per_N": 22.7, "size_of_hydrostatic_d_pC_per_N": 12.9, "largest_longitudinal_g_mV_m_per_N": 129, "largest_thickness_coupling_k2_percent": 12.8, "largest_shear_thickness_coupling_k2_percent": 7.2, "largest_clamped_film_e31f_C_per_m2": 0.53, "largest_harvesting_figure_GPa": 1.6, "e_C_per_m2": {"e15": 0.01, "e31": -0.07, "e33": 1.18}, "d_pC_per_N": {"d15": 0.4, "d31": -5.6, "d33": 24.1}, "elastic_constants_GPa": {"C11": 91.2, "C12": 22.6, "C13": 23.5, "C33": 59.9, "C44": 25.7, "C66": 36.1}}, "structure": {"cell": {"a": 4.967, "c": 17.503}, "sites": [["Sr", "2a", 0, 0, 0], ["Sr", "2a", 0, 0, 0.3391], ["Sr", "4b", 0, 0.5, 0.1612], ["Bi", "2a", 0, 0, 0.8021], ["Sb", "2a", 0, 0, 0.5263], ["O", "2a", 0, 0, 0.1493]], "relaxed_in": "r²SCAN+rVV10", "starting_structure": "a calculated one, made by putting other elements into a structure from the Materials Project or the Crystallography Open Database and relaxing it with the learned potential PET-OMat"}, "ground_state": {"method": "r²SCAN+rVV10", "program": "dft", "energy_above_hull_meV_per_atom": 0, "magnetic_order": "none"}, "notes_on_the_results": {"notes": ["The longitudinal e is largest in size along c, at +1.18 C/m². Of that, −0.06 comes from the electrons with the atoms held, and +1.24 from the atoms' shifts, to which the vibration at 82 cm⁻¹ (58% Sr and 26% Bi, by kinetic energy) gives +0.91.", "A plate's most nearly longitudinal thickness vibration has a coupling k² of up to 12.8%, with the plate's normal along c. Along it, the static permittivity with the cell held is 17.8, and the stiffness against stretching is 60 GPa. A shear thickness vibration's k² is up to 7.2%, with the normal along (x, y, z) = (0.57, 0.00, 0.82). Its motion is along (x, y, z) = (0.75, 0.00, −0.66), with an e of 0.55 C/m² in size and a stiffness at zero field of 24.9 GPa. The static permittivity along that normal is 17.7.", "In a film that its substrate holds in the plane, the transverse coefficient e₃₁,f, which is the charge on its faces for a stretch in the plane, is up to 0.53 C/m² in size, with the film's normal along c. With that normal, e₃₁,f is −0.53 C/m² for any stretch in the plane. Of the −0.53, +0.07 comes from the electrons with the atoms held, and −0.60 from the atoms' shifts, to which the vibration at 82 cm⁻¹ (58% Sr and 26% Bi, by kinetic energy) gives −0.38. The harvesting figure e₃₁,f²/ε is up to 1.6 GPa, with the normal along c, where the film's relative permittivity is 20.4.", "In size, the largest longitudinal d is 24.1 pC/N, along c. The largest voltage coefficient g of a plate with electrodes on its faces, which is d over the free crystal's permittivity, both along its normal, is 129 mV m/N, along c. The largest shear coefficient of any cut is 22.7 pC/N in size, with the field along any direction 35° from c, and the shear in a plane that contains the field. The hydrostatic coefficient, which is the polarisation that an equal pressure on all sides gives, is 12.9 pC/N in size. For a field along the polar axis, in whichever sense gives the larger result, the least of the three principal strain coefficients is −5.6 pC/N."]}, "run_times": {"this_property": ["r²SCAN+rVV10 finite-difference Γ-point phonons with their ground state (7 atoms, 100 k-points): 49 s on 16 vCPUs (AMD EPYC).", "r²SCAN DFPT permittivity and Born charges with their ground state (7 atoms, 100 k-points, 600-point k-mesh for the density and further k-points of its own for the field's response): 56 s on 16 vCPUs (AMD EPYC).", "r²SCAN+rVV10 single point with Berry-phase polarisation, 3 runs (7 atoms, 7×7×7 k-mesh): 18 to 25 s each on 4 vCPUs (AMD EPYC), summing to 67 s.", "r²SCAN+rVV10 single point with Berry-phase polarisation, 2 runs (7 atoms, 7×7×7 k-mesh): 11 to 13 s each on 16 vCPUs (AMD EPYC).", "Together these used 39 vCPU-minutes."]}}